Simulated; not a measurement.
{"material": "amorphous SiO₂/largely crystalline HfO₂ with an oxide layer of Sc", "family": "dipole layers between amorphous silica and largely crystalline hafnia", "design": {"dopant": "Sc", "codopant": null, "share": 50}, "added_cations_1e14_per_cm2": {"Sc": 7.26}, "method": "Learned potentials made this structure. NEP89 quenched the two films, and PET-MAD relaxed them, and then, with every mass set to 25 u, melted the middle of the stack at 5000 K, held it at 3200 K for 4.5 ps, cooled it to 1400 K in 9 ps and then to 100 K, and relaxed it. r²SCAN at 500 eV (PAW, Γ point, dipole correction) then relaxed it for up to 12 steps, towards 0.12 eV/Å. Atoms tagged 0 stayed where the potentials put them, and those tagged 2 moved as one body. The undoped stacks' and crystalline oxides' values were calculated beforehand in the DFT code, with the same PAW files. A threshold shift is the vacuum step of a blank, which is the same stack with a layer of HfO₂, less this stack's.", "check_against_measurements": "This method missed its check: for six elements, differences between mean shifts were 0.32 V off, where 0.25 was allowed and predicting no change gives 0.44. That supports a large change's direction, and not its size. The other quantities are unchecked. Measured with Sc alone, in other stacks: −0.05 V for a whole film of its oxide, with fixed charge taken out (Adachi et al., ECS Transactions 11(4), 157, 2007).", "limits": "There is no silicon channel, gate metal or fixed charge, and the layer was put at the interface by hand. The potentials have no explicit long-range electrostatics. PET-MAD's energies favour large dipoles more than r²SCAN's do, so it probably exaggerates differences between layers. The slab's free faces can set its gap. The melt's height is fixed by an assumed volume for each oxide, which the added thickness mostly repeats.", "note": "This is one small glass. Its step scatters from glass to glass by 0.6 to 1.2 V, depending on the layer, so only the mean of many is a prediction. A state's shares are as the DFT code divides it among the atoms, and another division would give other shares.", "zero_of_the_shifts": "The blank only adds HfO₂ to HfO₂, which should shift nothing, yet its vacuum step lies 0.26 ± 0.05 V from that of the stack with no layer, for an unknown cause. So the zero of these shifts is unsure by about that much, and those from the blank were mostly more negative than the measured ones. This layer's mean shift is negative from the blank and positive from the stack with no layer, so the calculation doesn't show which way it moves a threshold.", "threshold_shift_of_all_cells_V": {"mean": -0.062, "standard_error": 0.065, "cells": 127, "mean_from_the_stack_with_no_layer": 0.209}, "r2SCAN": {"vacuum_step_hafnia_less_silica_eV": -1.417, "slab_gap_eV": 3.906, "highest_filled_state_shares": {"O": 0.94, "Si": 0.01, "Hf": 0.02, "Sc": 0.03}, "lowest_empty_state_shares": {"O": 0.39, "Si": 0.0, "Hf": 0.6, "Sc": 0.0}, "threshold_shift_V": -0.228, "largest_force_left_eV_per_angstrom": 0.105, "dopants": {"Sc": {"effective_coordination_number": 4.35, "oxygen_bond_angstrom": 2.048, "share_of_its_oxygens_on_Si": 0.38, "share_of_its_oxygens_on_Hf": 0.58}}, "Si_O_Si_bridges": 41, "oxygens_on_one_Si": 15, "O_O_bonds": 0}, "structure_from_the_learned_potentials": {"cell_angstrom": [10.5, 10.5, 29.0], "elements": "O O O O O O Si Si Si O O O Si O Si Si Si Si O O O O O Si O O O Si O O Si O O O Si O O O Si O O Si O O O O O Si Si O Si O O O O O Si O O Si O Si O Si Si Si O O Si O O O O Hf Hf O Hf Hf O O Hf O O O Hf O O O O O O O Hf O Hf O O O O O Hf Hf O O O Hf Hf Hf O Hf O Hf O O O Hf O Hf O O O O O Hf O O O O O Hf O O Hf O Hf O O O Hf O O Hf Hf O O Sc Sc O O Sc O Sc Sc O Sc O O O O O Sc O Sc O", "tags": "11001100000011010001100001110101101101101100000100001011100001010101011112222112122221212122212121222122211211112112121221211112221211111111221211111111111111111111", "positions_angstrom": [[6.46, 3.761, 14.91], [2.824, 5.238, 10.523], [2.245, 6.961, 6.11], [9.739, 0.756, 5.324], [1.333, 0.909, 11.165], [6.044, 10.244, 10.692], [4.377, 3.445, 6.892], [8.325, 4.834, 6.672], [2.793, 5.748, 7.039], [3.972, 4.904, 6.26], [1.731, 2.239, 8.962], [9.006, 8.667, 5.652], [6.175, 9.255, 11.972], [7.102, 9.946, 13.163], [6.05, 4.673, 8.9], [0.888, 9.413, 16.122], [5.438, 9.182, 6.728], [8.047, 7.608, 6.449], [8.058, 1.578, 7.095], [3.625, 9.878, 18.217], [3.675, 7.582, 10.873], [2.16, 9.079, 7.861], [0.265, 2.458, 6.9], [9.608, 6.411, 8.683], [4.755, 3.789, 8.452], [7.079, 3.903, 9.923], [2.737, 4.617, 13.156], [0.734, 9.947, 11.476], [3.973, 8.956, 6.053], [5.808, 3.935, 12.15], [6.451, 1.424, 6.972], [2.1, 10.391, 15.698], [2.908, 2.828, 11.242], [10.213, 9.863, 7.531], [9.831, 5.386, 11.69], [0.598, 4.357, 11.61], [1.187, 9.284, 5.454], [5.41, 5.93, 9.703], [2.112, 0.067, 18.668], [9.506, 5.06, 7.785], [9.531, 6.079, 10.249], [2.247, 4.255, 11.667], [5.422, 9.258, 8.371], [1.712, 4.614, 7.511], [3.032, 2.526, 6.778], [6.487, 8.022, 6.322], [5.645, 2.652, 6.26], [3.829, 6.313, 9.878], [9.346, 2.083, 6.234], [3.34, 6.514, 8.351], [2.411, 8.58, 6.325], [6.914, 4.845, 7.519], [7.085, 7.952, 11.697], [8.411, 7.38, 8.058], [0.396, 9.344, 10.011], [9.882, 9.95, 12.427], [2.482, 1.619, 10.26], [0.404, 7.352, 8.454], [8.251, 6.157, 5.735], [1.647, 2.975, 7.533], [6.047, 0.08, 6.169], [3.32, 8.261, 12.319], [5.942, 1.275, 8.505], [7.269, 3.642, 11.533], [10.173, 9.781, 5.91], [5.222, 0.089, 9.351], [8.738, 3.546, 5.751], [3.718, 0.627, 9.804], [0.667, 8.96, 8.475], [8.417, 4.697, 12.122], [1.947, 9.11, 12.14], [1.227, 9.149, 17.797], [3.925, 4.39, 18.084], [2.126, 4.406, 22.144], [9.123, 4.399, 22.15], [0.374, 0.264, 21.852], [0.38, 6.989, 23.245], [7.308, 8.139, 19.436], [5.546, 6.982, 19.736], [7.377, 5.514, 21.865], [5.712, 5.575, 18.31], [7.377, 0.265, 21.859], [5.629, 5.845, 23.676], [0.359, 2.986, 21.661], [3.876, 1.736, 23.245], [7.338, 1.259, 18.047], [2.124, 0.596, 23.662], [1.982, 9.556, 20.024], [5.623, 3.034, 23.629], [2.198, 6.93, 19.672], [2.134, 8.289, 23.608], [3.893, 8.238, 21.657], [0.371, 1.737, 23.244], [9.173, 4.107, 19.886], [3.884, 6.991, 23.244], [9.126, 2.762, 16.901], [9.13, 8.286, 23.622], [5.029, 9.098, 15.438], [2.13, 5.849, 23.668], [2.118, 3.036, 23.611], [5.63, 9.651, 22.14], [2.133, 5.571, 18.016], [9.126, 0.591, 23.67], [3.879, 0.265, 21.85], [5.634, 8.287, 23.62], [7.423, 2.758, 19.552], [9.291, 0.963, 17.534], [5.629, 4.4, 22.153], [4.157, 2.054, 14.175], [3.948, 3.048, 19.607], [2.128, 4.071, 20.046], [4.707, 3.906, 13.746], [5.621, 0.591, 23.668], [0.72, 1.001, 18.332], [6.066, 6.459, 16.564], [7.374, 1.737, 23.252], [9.199, 1.641, 19.582], [9.125, 9.65, 22.143], [2.753, 1.502, 19.272], [9.132, 5.844, 23.674], [3.884, 2.986, 21.664], [3.89, 6.971, 17.791], [3.881, 5.513, 21.86], [5.578, 0.215, 18.291], [0.097, 6.531, 18.241], [5.542, 1.723, 19.643], [0.739, 8.077, 15.253], [9.117, 3.034, 23.628], [7.372, 2.984, 21.667], [2.128, 9.655, 22.137], [5.616, 9.446, 19.992], [0.376, 5.512, 21.859], [3.864, 8.119, 19.466], [4.66, 9.148, 12.596], [0.462, 8.055, 19.444], [7.816, 6.392, 18.665], [10.152, 6.559, 12.791], [7.803, 7.741, 14.559], [0.427, 2.829, 19.521], [5.702, 4.218, 20.06], [0.374, 8.236, 21.659], [7.382, 6.991, 23.251], [9.168, 4.984, 17.736], [7.383, 8.235, 21.662], [6.924, 9.205, 17.703], [1.372, 6.493, 14.358], [8.672, 8.121, 12.852], [9.921, 10.104, 16.197], [7.087, 3.975, 17.898], [4.261, 7.105, 15.618], [5.131, 1.295, 16.662], [6.984, 9.302, 15.498], [6.944, 2.448, 16.247], [0.643, 4.081, 17.954], [8.409, 0.898, 13.292], [5.062, 5.838, 14.348], [7.836, 2.203, 12.014], [3.016, 7.41, 13.665], [8.854, 5.415, 15.915], [9.157, 8.97, 19.826], [7.103, 5.781, 15.028], [2.311, 5.921, 16.033], [3.96, 0.439, 15.231], [7.749, 0.838, 15.26]]}, "structure_after_r2SCAN": {"cell_angstrom": [10.5, 10.5, 29.0], "elements": "O O O O O O Si Si Si O O O Si O Si Si Si Si O O O O O Si O O O Si O O Si O O O Si O O O Si O O Si O O O O O Si Si O Si O O O O O Si O O Si O Si O Si Si Si O O Si O O O O Hf Hf O Hf Hf O O Hf O O O Hf O O O O O O O Hf O Hf O O O O O Hf Hf O O O Hf Hf Hf O Hf O Hf O O O Hf O Hf O O O O O Hf O O O O O Hf O O Hf O Hf O O O Hf O O Hf Hf O O Sc Sc O O Sc O Sc Sc O Sc O O O O O Sc O Sc O", "tags": "11001100000011010001100001110101101101101100000100001011100001010101011112222112122221212122212121222122211211112112121221211112221211111111221211111111111111111111", "positions_angstrom": [[6.677, 3.662, 14.613], [2.855, 5.376, 10.588], [2.245, 6.961, 6.11], [9.739, 0.756, 5.324], [1.428, 0.939, 11.188], [6.095, 10.332, 10.662], [4.377, 3.445, 6.892], [8.325, 4.834, 6.672], [2.793, 5.748, 7.039], [3.972, 4.904, 6.26], [1.731, 2.239, 8.962], [9.006, 8.667, 5.652], [6.27, 9.359, 11.936], [7.145, 10.096, 13.122], [6.05, 4.673, 8.9], [1.297, 9.251, 15.761], [5.438, 9.182, 6.728], [8.047, 7.608, 6.449], [8.058, 1.578, 7.095], [4.025, 9.981, 17.877], [3.841, 7.724, 10.76], [2.16, 9.079, 7.861], [0.265, 2.458, 6.9], [9.608, 6.411, 8.683], [4.755, 3.789, 8.452], [7.187, 3.936, 9.828], [2.774, 4.559, 13.112], [0.867, 9.96, 11.442], [3.973, 8.956, 6.053], [5.897, 3.683, 11.949], [6.451, 1.424, 6.972], [2.554, 10.089, 15.206], [3.02, 2.882, 11.127], [10.213, 9.863, 7.531], [9.909, 5.31, 11.632], [0.65, 4.261, 11.487], [1.187, 9.284, 5.454], [5.44, 5.929, 9.709], [2.489, 0.052, 18.295], [9.506, 5.06, 7.785], [9.53, 6.079, 10.245], [2.304, 4.256, 11.606], [5.422, 9.258, 8.371], [1.712, 4.614, 7.511], [3.032, 2.526, 6.778], [6.487, 8.022, 6.322], [5.645, 2.652, 6.26], [3.881, 6.378, 9.861], [9.346, 2.083, 6.234], [3.34, 6.514, 8.351], [2.411, 8.58, 6.325], [6.914, 4.845, 7.519], [7.17, 8.075, 11.6], [8.411, 7.38, 8.058], [0.452, 9.37, 10.001], [10.005, 9.911, 12.359], [2.541, 1.637, 10.226], [0.404, 7.352, 8.454], [8.251, 6.157, 5.735], [1.647, 2.975, 7.533], [6.047, 0.08, 6.169], [3.454, 8.306, 12.234], [5.942, 1.275, 8.505], [7.401, 3.572, 11.404], [10.173, 9.781, 5.91], [5.232, 0.09, 9.336], [8.738, 3.546, 5.751], [3.724, 0.604, 9.772], [0.667, 8.96, 8.475], [8.459, 4.689, 12.101], [2.05, 9.097, 12.092], [1.659, 9.073, 17.433], [4.375, 4.302, 17.687], [2.566, 4.36, 21.74], [9.563, 4.354, 21.747], [0.814, 0.218, 21.449], [0.82, 6.943, 22.842], [7.746, 8.065, 19.054], [5.966, 6.949, 19.362], [7.818, 5.469, 21.462], [6.133, 5.514, 17.957], [7.818, 0.22, 21.456], [6.069, 5.799, 23.273], [0.799, 2.94, 21.258], [4.316, 1.69, 22.842], [7.784, 1.2, 17.708], [2.564, 0.55, 23.259], [2.375, 9.527, 19.636], [6.063, 2.988, 23.226], [2.629, 6.912, 19.344], [2.575, 8.243, 23.205], [4.334, 8.192, 21.253], [0.811, 1.691, 22.841], [9.563, 4.035, 19.49], [4.324, 6.945, 22.841], [9.538, 2.788, 16.524], [9.57, 8.24, 23.219], [5.398, 8.898, 15.196], [2.57, 5.803, 23.265], [2.558, 2.99, 23.208], [6.07, 9.605, 21.737], [2.547, 5.484, 17.759], [9.566, 0.545, 23.266], [4.319, 0.22, 21.447], [6.074, 8.241, 23.216], [7.916, 2.699, 19.166], [9.71, 0.944, 17.013], [6.069, 4.354, 21.749], [4.302, 1.994, 13.952], [4.372, 2.999, 19.222], [2.582, 4.105, 19.632], [4.875, 3.83, 13.574], [6.061, 0.545, 23.264], [1.185, 0.963, 17.744], [6.418, 6.305, 16.177], [7.814, 1.691, 22.849], [9.707, 1.568, 19.12], [9.565, 9.604, 21.74], [2.937, 1.534, 19.069], [9.573, 5.798, 23.27], [4.324, 2.941, 21.26], [4.292, 6.93, 17.462], [4.322, 5.467, 21.457], [6.032, 0.142, 17.872], [0.53, 6.429, 17.912], [5.895, 1.681, 19.154], [1.025, 7.845, 15.066], [9.557, 2.988, 23.224], [7.812, 2.938, 21.264], [2.568, 9.609, 21.733], [6.057, 9.402, 19.585], [0.816, 5.466, 21.456], [4.288, 8.1, 19.081], [4.725, 9.301, 12.574], [0.887, 7.995, 19.064], [8.218, 6.318, 18.273], [10.324, 6.476, 12.678], [8.092, 7.702, 14.265], [0.946, 2.686, 19.093], [6.115, 4.161, 19.68], [0.814, 8.191, 21.256], [7.822, 6.945, 22.848], [9.594, 4.899, 17.343], [7.824, 8.189, 21.258], [7.389, 9.13, 17.333], [1.659, 6.27, 14.181], [8.903, 8.045, 12.578], [10.392, 10.04, 15.762], [7.493, 3.897, 17.537], [4.602, 6.991, 15.299], [5.702, 1.022, 16.108], [7.313, 9.254, 15.222], [7.316, 2.411, 15.943], [1.085, 3.984, 17.576], [8.664, 0.883, 13.096], [5.4, 5.791, 13.933], [8.118, 2.18, 11.781], [3.256, 7.324, 13.478], [9.201, 5.347, 15.532], [9.588, 8.899, 19.451], [7.431, 5.67, 14.619], [2.737, 5.766, 15.761], [4.352, 0.212, 14.717], [8.322, 0.845, 15.07]]}, "run_times": ["melt and quench of 2 cells with the learned potential PET-MAD, 64 runs (164 atoms): 3,988 to 5,623 s each on 4 vCPUs (AMD EPYC).", "r²SCAN relaxation, 127 runs (164 atoms): 100 to 1,087 s each on 16 vCPUs (AMD EPYC, Intel Xeon).", "HSE06 single point, 4 runs (164 atoms): 388 to 533 s each on 16 vCPUs (AMD EPYC)."]}